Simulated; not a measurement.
{"formula": "Cr2MnZnN", "space_group": "Amm2", "property": "magnetocrystalline anisotropy and orbital moments", "method": {"name": "r²SCAN with spin–orbit coupling, in the projected form, by second variation, summed by tetrahedra, without the spins' canting", "program": "dft", "known_error": "On 20 ferromagnetic metals in our tests, given their measured structures and orders, it had the measured easy direction for 16 and the anisotropy constant within a factor of two for 10, but another order can reverse its sign. r²SCAN has no unique form for spins that can tilt. On 60 random magnets with small cells, in the DFT code but with smearing, older PAW data and coarser k-meshes, the spin–orbit part in its multicollinear form, which we trust less, differed from the projected form's by a median of 21%, and had the other sign for 6."}, "notes": ["In the calculated order, spins are opposed in all of the Cr–Mn pairs at 2.73 Å and in all of the Cr–Cr pairs at 2.74 Å. The real crystal's pattern can be another.", "An element's sites are numbered as they come in the structure.", "The remaining notes are on the crystal's structure and ground state.", "r²SCAN can give a metal moments that are too large, or that the real one lacks, and can choose the wrong order.", "r²SCAN's large moments on Cr made several metals' volumes over 5% too large in our tests.", "r²SCAN puts the magnetic metals Cr, Fe and Co too low in energy beside many of their compounds, so this crystal's energy above the hull may be too high."], "caution": "The crystal's structure or ground state is in some doubt; see the notes after the results.", "values": {"anisotropy_constant_MJ_per_m3": 0.51, "anisotropy_energy_meV_per_magnetic_atom": 0.067, "easy_axis": "b", "hard_axis": "c", "direction_is_clear_of_the_k_point_error": true, "orbital_moments_μB": {"spins along b": {"Cr": -0.014, "Mn": 0.006}, "spins along a": {"Cr": -0.015, "Mn": 0.012}}}, "structure": {"cell": {"a": 3.957, "b": 5.778, "c": 5.484}, "sites": [["Cr", "4d", 0, 0.2482, 0], ["Mn", "2b", 0.5, 0, 0.2237], ["Zn", "2b", 0.5, 0, 0.735], ["N", "2a", 0, 0, 0.2525]], "relaxed_in": "r²SCAN", "starting_structure": "a calculated one from the Alexandria database"}, "ground_state": {"method": "r²SCAN", "program": "dft", "energy_above_hull_meV_per_atom": 48, "magnetic_order": "antiferromagnetic"}, "notes_on_the_results": {"notes": ["Spin–orbit coupling is added to the collinear state by second variation. In r²SCAN the spin moments within atomic spheres are Cr ±2.54, Mn ±3.20, N ±0.03 μB. The magnetic atoms are taken to be those of Cr and Mn.", "The easiest direction is b. Spins along a cost 0.067 meV per magnetic atom more, and along c, the hardest, 0.145. The barrier between the first two is K = 0.51 MJ/m³, to within about 0.01 from the k-points and how they are summed.", "In meV per magnetic atom, the energy along a less that along b is made of +0.051 from spin–orbit coupling in second variation with smearing, +0.000 from removing the smearing and +0.015 from the dipolar fields between the atoms (without a sample's shape). Half the change in each element's spin–orbit energy is Cr −0.018, Mn +0.067, Zn +0.000, N +0.002. That splits what two elements cause together equally between them, and would add up to the first part if second order were exact.", "Orbital moments are means over a site's atoms, projected on orthogonalised (Löwdin) atomic orbitals, in second variation, and positive where parallel to the atom's spin.", "The dipolar part is summed over the spin density of the run without spin–orbit coupling. It leaves out each atom's field on itself, taking an atom to be all the points that lie nearest to it. With touching spheres as the atoms, it would be +0.017 meV per magnetic atom, in place of +0.015.", "In its projected form, r²SCAN sees the spin density only along the direction that is being tested, so a tilt of the spins away from that direction has no exchange field. Symmetry lets the spins cant when they lie along some of these directions. The projected form leaves out the energy of that canting, which can exceed the whole anisotropy, and reverse its sign.", "The finest k-mesh has 3,456 points. The directions' energies are summed on it by tetrahedra, which have no smearing but converge more slowly with the k-mesh. The density, the spin and orbital moments and the elements' shares have a Gaussian smearing of 0.1 eV. The PAW data and the cutoff, of 561 eV, are the defaults of the DFT code.", "The anisotropy is for 0 K, and includes the dipolar energy. We haven't tested the orbital moments against measurements. The anisotropy belongs to the distorted crystal, and can be quite different in space group P4/mmm, with which the relaxation began.", "The remaining notes are on the crystal's structure and ground state.", "The crystal's relaxation began in space group P4/mmm with 5 atoms in the primitive cell, and didn't keep that symmetry.", "The ground state's bands, in r²SCAN, touch or overlap only slightly, and that functional can close a real gap."]}, "run_times": {"this_property": ["r²SCAN single point (10 atoms, 432 k-points, spin-polarised): 73 s on 4 vCPUs (Intel Xeon).", "NumPy and SciPy, dipolar sum over the spin density: 7 s on 4 vCPUs (Intel Xeon).", "r²SCAN single point with force-theorem magnetic anisotropy, continued from the converged state (10 atoms, 432 k-points, 3,456-point k-mesh for the non-self-consistent bands, spin-polarised): 18 min on 4 vCPUs (Intel Xeon).", "Together these used 78 vCPU-minutes."]}}